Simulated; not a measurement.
{"formula": "Pd2AgSe", "space_group": "Cmcm", "property": "Bader charges", "method": {"name": "r²SCAN, with Bader's analysis of the density", "program": "our DFT code", "known_error": "In our tests on over 100 crystals, our DFT code's and VASP's mean charges of an element differed by 0.01 e in the median, and by about 0.3 e at most, in perchlorates, where our DFT code's match a calculation with all the electrons."}, "notes": ["A Bader charge is not an oxidation state: in a salt it's usually smaller, and in an alloy it also counts how the atoms share the space.", "Our own script averages the atoms' charges, and gives any maximum of the density on a bond between two like atoms of a non-metal or metalloid to those atoms.", "Electrons between the atoms, as in an electride, count as an atom's unless the density has a maximum there."], "structure": {"cell": {"a": 3.655, "b": 12.866, "c": 5.86}, "sites": [["Pd", "8f", 0, 0.1231, 0.0092], ["Ag", "4c", 0, 0.4849, 0.25], ["Se", "4c", 0, 0.7144, 0.25]], "relaxed_in": "r²SCAN", "starting_structure": "a calculated one from the Alexandria database"}, "values": {"mean_charges_e": {"Pd": 0.02, "Ag": 0.09, "Se": -0.14}, "mean_basin_volumes_Å3": {"Pd": 16.7, "Ag": 16.8, "Se": 18.6}}, "ground_state": {"method": "r²SCAN", "program": "our DFT code", "energy_above_hull_meV_per_atom": 106, "magnetic_order": "none"}, "run_times": {"this_property": ["Our DFT code, r²SCAN single point with Bader charges (8 atoms, 648 k-points): 45 s on 4 vCPUs (Intel Xeon)."]}}